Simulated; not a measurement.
{"step": "IrCl3* → IrCl2* + Cl*", "covered_by": "Zn*, 16 in the cell, or 15.5 a nm²", "face": "Ir(111)", "about": "Part of a network of reactions for the thermal atomic layer deposition of Ir on itself. The slab was cut from the crystal at rev-vdW-DF2's lattice (a = 3.859 Å), and is 11.1 Å thick, with its lowest 67% of atoms held. In rev-vdW-DF2's tests of this slab with Cl, CO and an adatom, a finer k-mesh than the energies' moved an energy of adsorption by up to 0.02 eV (1.0%), a wider cell (where the site was the same) by 0.05 eV (2.3%), and more held layers by 0.06 eV (2.9%), where the percentages are of those energies' mean size.", "method": "Plane-wave PAW DFT in our DFT code. rev-vdW-DF2 made the structures and vibrations, from starts that learned potentials proposed, and r²SCAN+rVV10, optB88-vdW and RPBE are single points on those structures. optB88-vdW is close kin to rev-vdW-DF2, so their agreement shows little. RPBE has no dispersion, so it binds large fragments too weakly, to the slab and to each other. A star marks what is adsorbed. Energies are electronic, with no zero-point energy unless they say so. PET-MAD ran with D3 dispersion. The slab is Ir96, with its lowest 64 atoms held, in a cell of 1.03 nm² by 30 Å, with a dipole correction. Its k-mesh is 2×2 shifted for structures and 3×3 shifted for energies, which are extrapolated from a Gaussian smearing of 0.2 eV. Each energy had a search for lower electronic states. rev-vdW-DF2's also tested for a magnet, and the other methods have spin only where it found one. In a bond or a structure the slab's atoms are marked (s) and the layer's (l), and z is from the slab's highest atom under the layer alone. Atoms count as bonded within 1.22 times the sum of their covalent radii plus 0.1 Å, and hollows of different stacking aren't told apart. Wavenumbers are with the slab held still, so by the reduced mass the stretch of a bond to one of its atoms is too low, by up to about half where that atom is much the lighter. The layer is held still too, so the stretch of a heavy atom's bond to one of its light atoms can be several times too low. The layer serves as the surface. Its atoms stay near their places in the lowest arrangement found in which all touch the slab, and none of the slab's moves by over about 1.8 Å. Each energy is taken against that layer alone. Whatever the equation names is added to the whole layer. Whether such a layer would form, or last at a process's temperature, isn't tested here. Each reactant and product is at its lowest found, in a cell of its own with the whole layer.", "the_layer_alone_in_rev-vdW-DF2": {"copies_by_their_bonds": {"Zn to 3 Ir": 16}, "contacts_of_bonding_length_between_copies": {"Zn–Zn": 48}}, "search": "The learned potential PET-MAD began 18 scans and 40 guesses with the bonds half made, and refined the lowest. DFT tried 2 of its lowest paths, and a lower one may exist. Moves between sites are taken to be faster than the step.", "known_errors": ["Against 15 barriers of small molecules on Ru, Rh, Ir and NiAl, derived from measurements (three are those of functionals that match molecular beams, one of them RPBE), the mean absolute error was 0.41 eV (46% of the mean size) in rev-vdW-DF2, 0.50 (55%) in r²SCAN+rVV10, 0.35 (39%) in optB88-vdW and 0.16 (18%) in RPBE. On average rev-vdW-DF2 put the 7 from the gas 0.56 eV (77%) too low, the 5 splittings on the surface 0.29 eV (31%) too low and the 3 recombinations 0.28 eV (22%) too high. In rev-vdW-DF2, 29 differences between them of over 0.2 eV (0.87 on average) were 58% off, and 86% had the right sign. So rev-vdW-DF2 missed our pass mark (0.2 eV and 25%, with differences under 50% off and 85% right in sign). RPBE met it. Trends between faces are barely tested. No measured case had a halogen, a precursor or a large ligand, or was on Mo or a silicide.", "In all 26 whole reactions that were checked against tabulated enthalpies (of metal halides, carbonyls and RuO₄), all four methods put the way from the gaseous precursor to the film too far uphill, by a mean 1.6 to 1.9 eV a molecule (47% to 57% of the mean size). Their spread doesn't show this error, and how it's shared among the steps is unknown.", "That check is of clean faces. Among spectators only two values were checked, water's binding among O on Ru and CO's barrier to burning among O on Rh (with 0.44 of a layer, against the measured 0.5), and the mean absolute error was 0.18 eV (20% of the mean size) in rev-vdW-DF2, 0.33 (37%) in r²SCAN+rVV10, 0.18 (21%) in optB88-vdW and 0.27 (30%) in RPBE. These are too few for a pass.", "A lower arrangement may exist. A fragment that is no step's reactant has seldom had such a start.", "Of 161 random states and tops on covered faces, a search twice as long from another seed found one lower by over 0.1 eV for 29 (18%), by 1.12 eV at most, and only a higher one for 25. It found one for 1 of the 2 that had none.", "In 14 random cases with no spin in the narrower cells, VASP's r²SCAN+rVV10 gave the saddles' heights over their two ends within 0.008 eV of this program's on average (1.0% of their mean size), and 0.04 eV at worst."], "outcome": "The top is a saddle that was converged on DFT's forces, with a negative curvature along its mode. DFT relaxations from its two sides gave the structures before and after it. Those could stop at 0.05 eV/Å, so either may be a shelf and no true minimum.", "top_above_the_reactants_eV": {"covered": {"rev-vdW-DF2": 0.14, "r²SCAN+rVV10": 0.1, "optB88-vdW": 0.13, "RPBE": 0.32, "range": "0.22 eV, 128% of their mean size (0.04 eV without RPBE)"}, "clean": {"rev-vdW-DF2": 0.32, "r²SCAN+rVV10": 0.34, "optB88-vdW": 0.36, "RPBE": 0.43}}, "top_above_the_free_molecule_eV": {"covered": {"rev-vdW-DF2": -3.61, "r²SCAN+rVV10": -4.04, "optB88-vdW": -3.65, "RPBE": -1.95, "range": "2.09 eV, 63% of their mean size (0.43 eV without RPBE)", "signs": "agree"}, "clean": {"rev-vdW-DF2": -4.34, "r²SCAN+rVV10": -4.66, "optB88-vdW": -4.21, "RPBE": -2.62}}, "rise_of_the_top_from_the_clean_face_eV": {"rev-vdW-DF2": 0.73, "r²SCAN+rVV10": 0.62, "optB88-vdW": 0.56, "RPBE": 0.68, "range": "0.17 eV, 26% of their mean size (0.17 eV without RPBE)", "signs": "agree"}, "rates": {"about": "By transition-state theory, at kT/h over the highest in free energy of the top and the two sides, with no tunnelling, diffusion or count of equivalent paths. Where two fragments meet, a constant is per site, and is to be multiplied by both coverages. The adsorbate's atoms vibrate harmonically on a rigid slab, with imaginary modes and those under 50 cm⁻¹ raised to that, which understates the entropy of what is loosely bound. They leave out the layer's own vibrations and the entropy of its arrangements. The products apart have no energy here, so no rise to them is counted.", "°C": [200, 300, 400], "forward": {"rev-vdW-DF2_zero_point_change_to_the_top_eV": -0.01, "rev-vdW-DF2_prefactor_over_the_top_at_300_°C_per_s": "2.9e+12", "log10_rate_constant_per_s": {"rev-vdW-DF2": [11.1, 11.4, 11.6], "r²SCAN+rVV10": [11.5, 11.7, 11.8], "optB88-vdW": [11.2, 11.5, 11.6], "RPBE": [9.2, 9.8, 10.2], "range": [2.3, 1.9, 1.6], "range_without_RPBE": [0.4, 0.3, 0.2]}}, "from_the_gas": {"about": "Of an ideal gas that is trapped at every collision, and then either leaves or takes this step, on 15 sites a nm².", "collisions_per_site_and_s_at_10_Pa": [4700.0, 4200.0, 3900.0], "log10_chance_per_collision": {"rev-vdW-DF2": [0.0, 0.0, 0.0], "r²SCAN+rVV10": [0.0, 0.0, 0.0], "optB88-vdW": [0.0, 0.0, 0.0], "RPBE": [0.0, 0.0, 0.0], "range": [0.0, 0.0, 0.0], "range_without_RPBE": [0.0, 0.0, 0.0]}}}, "in_rev-vdW-DF2": {"apart": {"IrCl3*": "Ir to 3 Zn; Cl to 1 Zn (×2)"}, "along_the_path": {"before": {"eV_against_the_top_on_the_structures_mesh": -0.02, "parting_Ir1–Cl4_Å": 2.35, "bonded": "Ir to 3 Zn; Cl to 2 Zn (×2)"}, "top": {"eV_against_the_top_on_the_structures_mesh": 0.0, "parting_Ir1–Cl4_Å": 2.5, "bonded": "Ir to 3 Zn; Cl to 1 Zn (×2)"}, "after": {"eV_against_the_top_on_the_structures_mesh": -0.52, "parting_Ir1–Cl4_Å": 3.88, "bonded": "Ir to 3 Zn; Cl to 1 Zn (×2); Cl to 2 Zn"}}, "at_the_top": {"bonds_to_the_slab_Å": {"Ir1–Zn(l)": [2.4, 2.61, 2.62], "Cl2–Zn(l)": [2.5], "Cl3–Zn(l)": [2.5]}, "own_bonds_Å": {"Ir1–Cl2": 2.35, "Ir1–Cl3": 2.35, "Ir1–Cl4": 2.5}, "bader_charge_e": -1.39, "bader_charges_e": {"Ir1": 0.05, "Cl2": -0.47, "Cl3": -0.47, "Cl4": -0.49}, "work_function_eV": {"the_layer_alone": 4.69, "with_it": 5.23}, "wavenumbers_cm-1": "52i 31 48 62 126 129 143 150 170 184 278 286", "structure_Å": "Ir1 0.00 0.00 4.06; Cl2 -2.33 -0.13 4.37; Cl3 2.33 -0.14 4.37; Cl4 0.00 -2.43 4.64; Zn(l) 1.29 1.30 2.20; Zn(l) -0.01 -1.27 2.03; Zn(l) -1.30 1.30 2.21; Zn(l) -2.80 -1.22 2.18; Zn(l) 2.79 -1.22 2.17"}}, "doubts": ["Some of these results are doubtful; see the notes after them."], "notes_on_the_results": {"doubts": ["On PET-MAD 104 of 112 starts of IrCl3* broke up, so it may split as it lands. Its state is only the lowest that stayed whole.", "On PET-MAD 82 of 112 starts of IrCl3* on the clean face broke up, so it may split as it lands. Its state is only the lowest that stayed whole."]}, "run_times": ["a search for a fragment's layers with the learned potential PET-MAD (118 atoms): 1,803 s on 16 vCPUs (AMD EPYC).", "anneals by molecular dynamics, and relaxations with a learned potential, and not DFT (112 atoms): 116 s on one shared H100.", "relaxations with a learned potential, and not DFT (112 atoms): 1 s on one shared H100.", "rev-vdW-DF2 relaxation of a slab in our DFT code, 2 runs (112 atoms): 71 to 82 s each on 16 vCPUs (AMD EPYC).", "rev-vdW-DF2 single point on a slab in our DFT code, with a search for lower electronic states, 4 runs (112 to 116 atoms): 49 to 913 s each on 16 vCPUs (AMD EPYC, Intel Xeon).", "a search for a fragment's poses with the learned potential PET-MAD (116 atoms): 1,239 s on 16 vCPUs (AMD EPYC).", "a search for a step's saddles with the learned potential PET-MAD (116 atoms): 915 s on 16 vCPUs (AMD EPYC).", "rev-vdW-DF2 search for a saddle and its ends in our DFT code, with the learned potential PET-MAD choosing the steps (116 atoms): 6,339 s on 16 vCPUs (Intel Xeon).", "r²SCAN+rVV10 single point on a slab in our DFT code, with a search for lower electronic states, 2 runs (112 to 116 atoms): 345 to 481 s each on 16 vCPUs (AMD EPYC, Intel Xeon).", "optB88-vdW single point on a slab in our DFT code, with a search for lower electronic states, 2 runs (112 to 116 atoms): 122 to 199 s each on 16 vCPUs (Intel Xeon).", "RPBE single point on a slab in our DFT code, with a search for lower electronic states, 2 runs (112 to 116 atoms): 77 to 90 s each on 16 vCPUs (AMD EPYC).", "rev-vdW-DF2 force constants of an adsorbate by finite differences in our DFT code (116 atoms): 2,822 s on 16 vCPUs (Intel Xeon)."]}